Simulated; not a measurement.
{"formula": "Ca6Pb2NCl", "space_group": "Fm-3m", "property": "electric field gradients and quadrupole couplings", "method": {"name": "r²SCAN+rVV10", "program": "dft", "known_error": "In our tests on 74 crystals, 83 quadrupole couplings of various elements lay typically 10% from the measured ones, and within 25% four times in five, though small ones can be far off."}, "notes": ["The gradients are for atoms at rest. Vzz is the tensor's principal value of largest size. A coupling is the size of eQVzz/h, for the isotope's tabulated quadrupole moment Q (Stone, IAEA, INDC(NDS)-0833, 2021).", "Spin–orbit coupling is left out, which can move the gradients at and beside Pb. In our tests it moved some heavy elements' by next to nothing, and Bi's in Bi₂Se₃ by over half.", "The remaining notes are on the crystal's structure and ground state.", "Without spin–orbit coupling, the gap in r²SCAN+rVV10 of a compound of Pb, Bi or Po can be far wider than the real one, as it is in PbTe and Bi₂Te₃.", "With spin–orbit coupling a gap in r²SCAN+rVV10 is usually too narrow, so it needn't be nearer the real one than the gap without."], "structure": {"cell": {"a": 10.133}, "sites": [["Ca", "24e", 0.2317, 0, 0], ["Pb", "8c", 0.25, 0.25, 0.25], ["N", "4a", 0, 0, 0], ["Cl", "4b", 0.5, 0.5, 0.5]], "relaxed_in": "r²SCAN+rVV10", "starting_structure": "a calculated one from the Alexandria database"}, "values": {"sites": {"Ca": {"Vzz_1e21_V_per_m2": -3.81, "asymmetry": 0.0, "Vzz_axis": "along ⟨100⟩ (towards a neighbouring N)", "isotope": "43Ca", "quadrupole_coupling_size_MHz": 3.76, "highest_NQR_line_MHz": 0.805}, "Pb": {"Vzz_1e21_V_per_m2": 0.0}, "N": {"Vzz_1e21_V_per_m2": 0.0}, "Cl": {"Vzz_1e21_V_per_m2": 0.0}}}, "ground_state": {"method": "r²SCAN+rVV10", "program": "dft", "energy_above_hull_meV_per_atom": 4, "magnetic_order": "none"}, "notes_on_the_results": {"notes": ["Among the atoms of Ca, Vzz lies along 3 different directions."]}, "run_times": {"this_property": ["r²SCAN+rVV10 single point with electric field gradients (10 atoms, 6×6×6 k-mesh): 22 s on 4 vCPUs (Intel Xeon)."]}}